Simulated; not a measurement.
{"formula": "AuSe", "space_group": "C2/m", "property": "plasma frequency and Fermi velocity", "method": {"name": "r²SCAN+rVV10", "program": "The DFT code and BoltzTraP2 26.3.1", "known_error": "In our tests on 28 metals, its plasma frequencies missed the measured ones by 13% in the median and were mostly too high, most of all in the magnets Fe and FeSn, at 1.7 and 2.6 times the measured."}, "caution": "Some of these results are doubtful; see the notes after them.", "values": {"plasma_frequency_eV": null, "rms_fermi_velocity_1e5_m_per_s": null, "resistivity_times_mean_free_path_1e-16_ohm_m2": null}, "structure": {"cell": {"a": 8.333, "b": 3.685, "c": 6.344, "beta": 105.82}, "sites": [["Au", "2a", 0, 0, 0], ["Au", "2d", 0, 0.5, 0.5], ["Se", "4i", 0.1594, 0, 0.7312]], "relaxed_in": "r²SCAN+rVV10", "starting_structure": "a measured one from the Crystallography Open Database"}, "ground_state": {"method": "r²SCAN+rVV10", "program": "dft", "energy_above_hull_meV_per_atom": 0, "magnetic_order": "none"}, "notes_on_the_results": {"notes": ["BoltzTraP2 interpolated the bands from 1675 irreducible k-points. The sums over the Fermi surface are at 300 K, without spin–orbit coupling. The plasma frequency is Drude's, unscreened. All electrons are taken to have one mean free path λ, which isn't calculated. Correlations that make electrons heavier are left out. The figures below failed a check, so they are only a guide, and aren't given as values.", "The plasma frequency is 0.75 eV at 29° from the normal to the ab plane, 0.64 along b and 0.28 at 29° from a, with a root mean square of 0.59. The root-mean-square velocity is 2.88 × 10⁵ m/s.", "The resistivity times λ is 298 × 10⁻¹⁶ Ω m² at 31° from the normal to the ab plane, 378 along b and 1300 at 31° from a, with a harmonic mean of 444. A product of over 999 isn't given as a value, since it is only rough, and the k-mesh's noise can make it far too low.", "These figures aren't settled: between the two densest k-meshes that were used, the lowest, the middle and the highest plasma frequency differ by 0.02, 0.05 and 0.06 eV, and their root mean square by 8%.", "The remaining notes are on the crystal's structure and ground state.", "The ground state's bands, in r²SCAN+rVV10, touch or overlap only slightly, and that functional can close a real gap."]}, "run_times": {"this_property": ["r²SCAN+rVV10 single point with band energies (4 atoms, 480 k-points, bands at 224 k-points): 14 s on 4 vCPUs (AMD EPYC).", "r²SCAN+rVV10 single point with band energies, 4 runs (4 atoms, 480 k-points): from 5 s (bands at 320 k-points) to 14 s (bands at 1,675 k-points) on 16 vCPUs, summing to 37 s.", "BoltzTraP2, band interpolation and Boltzmann transport, 3 runs (4 atoms, 2 bands): from 3 s (224 irreducible k-points) to 12 s (1,675 irreducible k-points) on 4 vCPUs (AMD EPYC), summing to 19 s.", "Together these used 12 vCPU-minutes."]}}